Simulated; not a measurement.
{"formula": "LiPa2O5", "space_group": "C2/c", "property": "electric field gradients and quadrupole couplings", "method": {"name": "r²SCAN", "program": "dft", "known_error": "In our tests on 74 crystals, none a known magnet or with a U, 83 quadrupole couplings lay typically 10% from the measured ones, but small ones can be far off, and in four salts with nearly degenerate d orbitals Fe's Mössbauer splittings were mostly 1.6 to 3 times too large."}, "notes": ["The gradients are for atoms at rest. Vzz is the tensor's principal value of largest size. A coupling is the size of eQVzz/h, for the isotope's tabulated quadrupole moment Q (Stone, IAEA, INDC(NDS)-0833, 2021). A site's number counts its element's sites in the structure's order.", "Spin–orbit coupling is left out, which can move the gradients at and beside Pa. In our tests it moved some heavy elements' by next to nothing, and Bi's in Bi₂Se₃ by over half.", "The gradients are those of the magnetic state, whose order, uneven filling of the orbitals or slight distortion can give a site a gradient or an asymmetry that the structure's symmetry forbids. Where it makes a site's atoms differ, the largest is given. An NQR line leaves out the hyperfine field of that order, which would split it.", "The remaining notes are on the crystal's structure and ground state.", "Few compounds of Pa have been made, so a missing competing phase is likelier than usual.", "A partly filled 5f shell has several states in r²SCAN, and a calculation can end in one that is up to 0.1 eV per atom above the lowest, with another gap and another ranking of the magnetic orders.", "r²SCAN can give a metal moments that are too large, or that the real one lacks, and can choose the wrong order."], "caution": "Some of these results are doubtful; see the notes after them.", "values": {"sites": {"Li": {"Vzz_1e21_V_per_m2": -0.17, "asymmetry": 0.36, "Vzz_axis": "at 22° to its shortest bond (to O)", "isotope": "7Li", "quadrupole_coupling_size_MHz": 0.165, "highest_NQR_line_MHz": 0.084}, "Pa": {"Vzz_1e21_V_per_m2": null}, "O1": {"Vzz_1e21_V_per_m2": -1.05, "asymmetry": 0.12, "isotope": "17O", "quadrupole_coupling_size_MHz": 0.649, "highest_NQR_line_MHz": 0.194}, "O2": {"Vzz_1e21_V_per_m2": 0.78, "asymmetry": 0.43, "isotope": "17O", "quadrupole_coupling_size_MHz": 0.48, "highest_NQR_line_MHz": 0.139}, "O3": {"Vzz_1e21_V_per_m2": 2.03, "asymmetry": 0.85, "isotope": "17O", "quadrupole_coupling_size_MHz": 1.26, "highest_NQR_line_MHz": 0.341}}}, "structure": {"cell": {"a": 12.393, "b": 5.297, "c": 5.842, "beta": 95.97}, "sites": [["Li", "4c", 0.25, 0.25, 0], ["Pa", "8f", 0.108, 0.235, 0.5635], ["O", "4e", 0, 0.062, 0.25], ["O", "8f", 0.0883, 0.385, 0.914], ["O", "8f", 0.2197, 0.0705, 0.3264]], "relaxed_in": "r²SCAN", "starting_structure": "a calculated one from the Alexandria database"}, "ground_state": {"method": "r²SCAN", "program": "dft", "energy_above_hull_meV_per_atom": 55, "magnetic_order": "ferromagnetic", "kind_of_order_is_decided_in_this_method": false}, "notes_on_the_results": {"notes": ["In 10²¹ V/m², Vzz comes out as −31.8 (asymmetry 0.78) at Pa. That isn't given as a value, since the f shell may be partly filled, and this calculation can't be relied on for which of its orbitals are filled.", "At O1, O2 and O3, a coarser mesh of k-points may change the gradient by up to a quarter, or by 0.04 × 10²¹ V/m² where it is small.", "Where the asymmetry is near 1, Vzz's sign and axis say little.", "The remaining notes are on the crystal's structure and ground state.", "The ground state's moments on protactinium are the spins alone, without the orbital moments that spin–orbit coupling brings. The real moments on protactinium, and their order, may be quite different, or they may vanish.", "The magnetic order is undecided, since the lowest states are too close to rank with confidence.", "r²SCAN puts the filled 5f levels of protactinium too high and the empty ones too low, which can close a gap, and then makes its magnetic order unreliable. Such salts are usually insulators, so the real crystal may well have a gap.", "Spin–orbit coupling takes the ground state's density of states at the Fermi level from 0.26 to 0.50 per eV per atom."]}, "run_times": {"this_property": ["r²SCAN single point with electric field gradients, 2 runs (16 atoms, spin-polarised): 83 s (480 k-points) and 8.9 min (1,152 k-points) on 16 vCPUs (Intel Xeon)."]}}